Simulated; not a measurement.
{"formula": "Rb2NaMoF6", "space_group": "Fm-3m", "property": "band gap", "method": {"name": "HSE06, without phonons or spin–orbit coupling", "program": "dft", "known_error": "In our one test on a magnet of a 4d or 5d metal HSE06's gap was about 2 eV wider than the measured one, and in 44 magnetic insulators of 3d metals it missed by 0.7 eV on average."}, "notes": ["The least direct gap is taken within one spin.", "Excitations within a partly filled d shell can absorb light far below this gap.", "An atomic sphere holds only a third to three quarters of a 4d or 5d ion's spin.", "The remaining notes are on the crystal's structure and ground state.", "The gap in r²SCAN+U may be too narrow, but a U on Mo or W can also open a gap in a crystal that is really a metal.", "r²SCAN+U can choose the wrong magnetic order, or give one to a crystal that really has none."], "caution": "The crystal's structure or ground state is in some doubt; see the notes after the results.", "structure": {"cell": {"a": 8.618}, "sites": [["Rb", "8c", 0.25, 0.25, 0.25], ["Na", "4a", 0, 0, 0], ["Mo", "4b", 0.5, 0.5, 0.5], ["F", "24e", 0.2607, 0, 0]], "relaxed_in": "r²SCAN+U (U = 2.7 eV on Mo)", "starting_structure": "a measured one from the Crystallography Open Database"}, "values": {"band_gap_eV": 4.48, "gap_type": "between opposite spins", "valence_top_at": "X", "conduction_bottom_at": "Γ", "least_direct_gap_eV": 4.76, "least_direct_gap_at": "Γ", "sizes_of_the_largest_moments_within_atomic_spheres_μB": {"Mo": 1.73}}, "ground_state": {"method": "r²SCAN+U", "program": "dft", "energy_above_hull_meV_per_atom": 0, "band_gap_eV": 4.61, "magnetic_order": "ferromagnetic", "kind_of_order_is_decided_in_this_method": false}, "notes_on_the_results": {"notes": ["The valence top is in the majority spin, and the conduction bottom in the other.", "The remaining notes are on the crystal's structure and ground state.", "The magnetic order is undecided, since the lowest states are too close to rank with confidence.", "The gap depends on the order: in r²SCAN+U and on the same k-points, another state, with opposed spins and no net moment, has a gap that is 0.12 eV wider."]}, "run_times": {"this_property": ["HSE06 single point with band energies (10 atoms, 3×3×3 k-mesh, bands at 4 k-points, spin-polarised): 17 s on 16 vCPUs (AMD EPYC).", "PBEsol+U single point (10 atoms, 16 k-points, spin-polarised): 6 s on 4 vCPUs (AMD EPYC).", "HSE06 single point (10 atoms, 3×3×3 k-mesh, spin-polarised): 12 s on 16 vCPUs (AMD EPYC).", "Together these used 8.1 vCPU-minutes."]}}